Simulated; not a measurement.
{"formula": "KTlSn2F6", "space_group": "C2/c", "property": "Mössbauer parameters", "of": {"nucleus": "119Sn"}, "method": {"name": "r²SCAN", "program": "dft", "known_error": "In our tests its isomer shifts missed 27 measured ones by 0.12 mm/s on average, and its splittings were typically a quarter off, and too large for tin(II)."}, "notes": ["The parameters are for atoms at rest. Velocities are for the γ ray of 23.87 keV. The splitting has the sign of eQVzz, for the excited level's tabulated quadrupole moment Q of −132 mb (Stone, IAEA, INDC(NDS)-0833, 2021).", "The isomer shift is against CaSnO₃ or SnO₂, from the density at the nucleus by a straight line that is fitted to the measured shifts of 27 sites. How well it ranks similar crystals hasn't been tested.", "Spin–orbit coupling is left out, which can move the gradients at and beside Tl and Sn. In our tests it moved some heavy elements' by next to nothing, and Bi's in Bi₂Se₃ by over half.", "The remaining notes are on the crystal's structure and ground state.", "Without spin–orbit coupling, the gap in r²SCAN of a halide of Tl or Pb is typically about 10% too narrow.", "With spin–orbit coupling a gap in r²SCAN is usually too narrow, so it needn't be nearer the real one than the gap without."], "values": {"sites": {"Sn": {"isomer_shift_mm_per_s": 2.85, "quadrupole_splitting_mm_per_s": 2.0, "Vzz_1e21_V_per_m2": -23.9, "asymmetry": 0.23, "Vzz_axis": "at 52° to its shortest bond (to F)"}}}, "structure": {"cell": {"a": 10.002, "b": 12.7, "c": 6.37, "beta": 91.12}, "sites": [["K", "4e", 0, 0.1135, 0.25], ["Tl", "4e", 0, 0.6742, 0.25], ["Sn", "8f", 0.2026, 0.4031, 0.299], ["F", "8f", 0.136, 0.284, 0.1105], ["F", "8f", 0.1428, 0.1852, 0.5855], ["F", "8f", 0.1663, 0.0415, 0.918]], "relaxed_in": "r²SCAN", "starting_structure": "a calculated one from the Alexandria database"}, "ground_state": {"method": "r²SCAN", "program": "dft", "energy_above_hull_meV_per_atom": 42, "magnetic_order": "none"}, "notes_on_the_results": {"notes": ["By Löwdin's projections, Sn's valence shell holds 1.60 s and 1.25 p electrons, of which the p orbital along the axis of Vzz holds 0.59 electrons, and the two across it 0.33 each on average. These counts move charge from anions to cations, so they compare only between sites with like neighbours, and to about 0.03 electron. In our tests such counts followed large changes of a gradient, but not always those of about 10%. In a few test crystals an s electron was worth about +3.6 mm/s of shift, and a p electron −0.4."]}, "run_times": {"this_property": ["r²SCAN single point with electric field gradients (20 atoms, 90 k-points): 12 s on 16 vCPUs (Intel Xeon).", "r²SCAN single point (20 atoms, 90 k-points): 15 s on 16 vCPUs (Intel Xeon).", "Together these used 7.2 vCPU-minutes."]}}